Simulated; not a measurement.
{"formula": "ScRh2Al", "space_group": "Fm-3m", "property": "plasma frequency and Fermi velocity", "method": {"name": "r²SCAN", "program": "The DFT code and BoltzTraP2 26.3.1", "known_error": "In our tests on 28 metals, its plasma frequencies missed the measured ones by 13% in the median and were mostly too high, most of all in the magnets Fe and FeSn, at 1.7 and 2.6 times the measured."}, "notes": ["BoltzTraP2 interpolated the bands from 752 irreducible k-points. The sums over the Fermi surface are at 300 K, without spin–orbit coupling. The plasma frequency is Drude's, unscreened. All electrons are taken to have one mean free path λ, which isn't calculated. Correlations that make electrons heavier are left out."], "structure": {"cell": {"a": 6.184}, "sites": [["Sc", "4a", 0, 0, 0], ["Rh", "8c", 0.25, 0.25, 0.25], ["Al", "4b", 0.5, 0.5, 0.5]], "relaxed_in": "r²SCAN", "starting_structure": "a calculated one from the Open Quantum Materials Database"}, "values": {"plasma_frequency_eV": 2.79, "rms_fermi_velocity_1e5_m_per_s": 6.24, "resistivity_times_mean_free_path_1e-16_ohm_m2": 40.6}, "ground_state": {"method": "r²SCAN", "program": "dft", "energy_above_hull_meV_per_atom": 0, "magnetic_order": "none"}, "notes_on_the_results": {"notes": ["On their own k-mesh, these sums have 0.11 states per eV and atom at the Fermi level."]}, "run_times": {"this_property": ["r²SCAN single point with band energies, 7 runs (4 atoms, 9×9×9 k-mesh): from 6 s (bands at 56 k-points) to 12 s (bands at 752 k-points) on 4 vCPUs (AMD EPYC), summing to 61 s.", "BoltzTraP2, band interpolation and Boltzmann transport, 4 runs (4 atoms, 4 bands): from 8 s (56 irreducible k-points) to 17 s (752 irreducible k-points) on 4 vCPUs (AMD EPYC), summing to 46 s.", "Together these used 7.1 vCPU-minutes."]}}